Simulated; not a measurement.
{"material": "amorphous SiO₂/largely crystalline HfO₂ with an oxide layer of 75% Li and 25% Al", "family": "dipole layers between amorphous silica and largely crystalline hafnia", "design": {"dopant": "Al", "codopant": "Li", "share": 75}, "added_cations_1e14_per_cm2": {"Al": 1.81, "Li": 5.44}, "method": "Learned potentials made this structure. NEP89 quenched the two films, and PET-MAD relaxed them, and then, with every mass set to 25 u, melted the middle of the stack at 5000 K, held it at 3200 K for 4.5 ps, cooled it to 1400 K in 9 ps and then to 100 K, and relaxed it. r²SCAN at 500 eV (PAW, Γ point, dipole correction) then relaxed it for up to 12 steps, towards 0.12 eV/Å. Atoms tagged 0 stayed where the potentials put them, and those tagged 2 moved as one body. The undoped stacks' and crystalline oxides' values were calculated beforehand in the DFT code, with the same PAW files. A threshold shift is the vacuum step of a blank, which is the same stack with a layer of HfO₂, less this stack's.", "check_against_measurements": "This method missed its check: for six elements, differences between mean shifts were 0.32 V off, where 0.25 was allowed and predicting no change gives 0.44. That supports a large change's direction, and not its size. The other quantities are unchecked. Measured with Al alone, in other stacks: +40 mV for each 10¹⁴/cm² (Suarez-Segovia et al., IEEE Electron Device Letters), and +0.12 V for 0.56 nm of its oxide (Zheng et al., IEEE Transactions on Electron Devices, 2022). No measured shift was compared for Li.", "limits": "There is no silicon channel, gate metal or fixed charge, and the layer was put at the interface by hand. The potentials have no explicit long-range electrostatics. PET-MAD's energies favour large dipoles more than r²SCAN's do, so it probably exaggerates differences between layers. The slab's free faces can set its gap. The melt's height is fixed by an assumed volume for each oxide, which the added thickness mostly repeats.", "note": "This is one small glass. Its step scatters from glass to glass by 0.6 to 1.2 V, depending on the layer, so only the mean of many is a prediction. A state's shares are as the DFT code divides it among the atoms, and another division would give other shares.", "zero_of_the_shifts": "The blank only adds HfO₂ to HfO₂, which should shift nothing, yet its vacuum step lies 0.26 ± 0.05 V from that of the stack with no layer, for an unknown cause. So the zero of these shifts is unsure by about that much, and those from the blank were mostly more negative than the measured ones.", "threshold_shift_of_all_cells_V": {"mean": -0.633, "standard_error": 0.081, "cells": 126, "mean_from_the_stack_with_no_layer": -0.372}, "r2SCAN": {"vacuum_step_hafnia_less_silica_eV": -1.768, "slab_gap_eV": 4.061, "highest_filled_state_shares": {"O": 0.94, "Si": 0.03, "Hf": 0.0, "Al": 0.0, "Li": 0.03}, "lowest_empty_state_shares": {"O": 0.41, "Si": 0.0, "Hf": 0.59, "Al": 0.0, "Li": 0.0}, "threshold_shift_V": 0.248, "largest_force_left_eV_per_angstrom": 0.076, "dopants": {"Al": {"effective_coordination_number": 3.94, "oxygen_bond_angstrom": 1.789, "share_of_its_oxygens_on_Si": 0.29, "share_of_its_oxygens_on_Hf": 0.71}, "Li": {"effective_coordination_number": 3.19, "oxygen_bond_angstrom": 2.001, "share_of_its_oxygens_on_Si": 0.6, "share_of_its_oxygens_on_Hf": 0.75}}, "Si_O_Si_bridges": 40, "oxygens_on_one_Si": 16, "O_O_bonds": 0}, "structure_from_the_learned_potentials": {"cell_angstrom": [10.5, 10.5, 28.0], "elements": "O Si O Si O O O Si O O Si Si O O Si Si O Si O Si O O O O O O Si O O Si Si O Si O O O O O O O O O Si O Si Si Si Si O O O O O O O O Si Si O O O O Si Si O O Si O O O O Si O O Hf O Hf O O O O O O O Hf Hf O Hf O O O O O O O O O O O Hf O Hf O O O Hf Hf O Hf O Hf O O O O Hf O O O O O Hf Hf Hf O Hf O Hf O O O O O Hf Hf O Hf Hf Hf O Hf O Hf O Al O Al Li Li O O O O O Li Li Li Li", "tags": "10011010111001110001011000111001110010000001100101111000100010110011111012112111111111122212211122222221211122212221212122211111222121122221112211111111111111", "positions_angstrom": [[7.586, 10.494, 10.381], [8.084, 5.656, 6.717], [2.458, 1.23, 7.914], [2.174, 1.715, 11.045], [4.378, 6.16, 10.062], [4.621, 7.228, 5.622], [2.546, 2.904, 9.983], [8.967, 0.831, 7.302], [1.609, 7.219, 10.873], [3.283, 8.367, 12.536], [6.328, 4.032, 16.08], [7.81, 8.662, 6.919], [7.625, 8.585, 8.552], [8.499, 6.535, 10.908], [4.445, 5.442, 11.524], [6.72, 9.333, 9.672], [8.011, 5.58, 8.346], [2.859, 3.557, 5.884], [8.404, 7.239, 6.39], [8.526, 6.011, 15.322], [5.014, 1.647, 7.36], [8.191, 7.059, 14.09], [1.602, 3.988, 14.375], [6.356, 9.006, 6.287], [0.539, 3.223, 8.082], [4.599, 8.04, 8.086], [5.898, 2.648, 11.305], [9.303, 4.145, 10.221], [1.03, 6.962, 13.409], [5.016, 5.669, 6.036], [3.93, 6.607, 8.512], [5.928, 8.623, 10.907], [1.207, 7.386, 9.339], [4.72, 3.817, 11.571], [9.648, 1.973, 6.353], [4.716, 5.544, 7.614], [0.989, 0.976, 10.314], [10.43, 6.488, 9.07], [6.643, 5.344, 5.952], [5.637, 10.237, 8.876], [2.336, 6.854, 8.27], [2.965, 3.714, 7.496], [6.07, 1.26, 8.507], [7.266, 3.438, 11.754], [2.244, 7.125, 12.349], [10.417, 3.417, 6.563], [4.815, 8.59, 6.556], [8.632, 0.072, 11.603], [9.85, 0.458, 8.596], [9.878, 9.679, 11.052], [9.094, 1.636, 11.624], [3.24, 0.605, 11.413], [5.439, 6.123, 12.646], [3.967, 4.629, 5.29], [7.546, 1.38, 7.86], [0.984, 8.976, 9.162], [0.606, 3.019, 13.478], [3.644, 0.997, 6.772], [3.87, 9.921, 6.341], [9.304, 4.615, 6.333], [5.65, 1.276, 12.094], [1.226, 3.705, 5.581], [9.048, 5.72, 9.652], [8.866, 3.262, 11.52], [8.76, 9.914, 6.514], [3.258, 1.998, 5.525], [0.182, 10.226, 9.743], [1.718, 2.522, 12.379], [5.928, 2.334, 9.71], [7.59, 4.681, 15.283], [5.238, 9.631, 13.864], [2.073, 2.758, 8.448], [8.058, 9.87, 12.926], [3.271, 9.214, 20.889], [6.628, 1.854, 18.462], [8.87, 5.214, 18.768], [1.519, 8.1, 21.174], [1.334, 8.011, 19.122], [1.609, 0.208, 18.587], [5.072, 4.407, 15.12], [7.633, 9.788, 15.729], [8.512, 2.475, 19.102], [2.157, 4.609, 16.743], [9.847, 3.746, 12.759], [1.556, 8.976, 17.493], [3.062, 4.784, 18.606], [0.815, 7.171, 16.769], [10.27, 0.187, 22.277], [8.518, 4.284, 22.703], [5.017, 4.284, 22.71], [10.049, 9.675, 17.351], [8.521, 1.478, 22.652], [1.522, 9.538, 22.701], [6.218, 8.006, 17.979], [5.166, 0.51, 18.058], [3.297, 6.549, 14.744], [10.269, 9.214, 20.888], [8.518, 9.536, 22.703], [5.019, 6.727, 22.653], [3.271, 5.434, 22.279], [10.266, 1.437, 20.692], [3.271, 0.183, 22.28], [1.516, 6.728, 22.646], [8.292, 6.872, 16.728], [1.515, 1.48, 22.649], [10.395, 6.458, 18.597], [1.45, 5.971, 15.238], [1.357, 5.347, 19.194], [6.77, 0.185, 22.279], [3.272, 3.964, 20.888], [8.518, 2.849, 21.177], [8.664, 7.812, 19.087], [6.765, 3.965, 20.89], [3.271, 1.437, 20.697], [5.02, 9.535, 22.706], [1.48, 2.76, 16.281], [6.764, 6.688, 20.697], [10.004, 5.437, 15.227], [6.767, 9.216, 20.887], [7.958, 0.196, 18.443], [10.269, 6.686, 20.693], [8.518, 8.1, 21.177], [6.768, 5.433, 22.281], [3.352, 1.283, 18.537], [4.112, 6.29, 17.912], [9.918, 0.933, 18.63], [3.405, 8.794, 16.696], [4.68, 9.912, 12.015], [1.522, 4.286, 22.703], [3.271, 6.688, 20.695], [5.023, 1.478, 22.655], [4.854, 2.874, 19.069], [8.521, 6.725, 22.647], [7.019, 8.761, 14.254], [7.206, 6.158, 18.575], [10.27, 3.962, 20.888], [5.019, 8.097, 21.178], [1.521, 2.848, 21.176], [10.27, 5.434, 22.276], [3.049, 1.616, 16.505], [8.045, 8.968, 17.493], [5.647, 7.386, 15.361], [5.018, 2.847, 21.18], [6.768, 1.439, 20.695], [4.931, 6.026, 14.426], [10.321, 2.026, 17.097], [4.746, 7.637, 16.985], [3.092, 3.805, 13.082], [9.4, 1.136, 15.551], [6.319, 4.741, 17.55], [6.453, 2.438, 16.461], [2.07, 2.859, 18.734], [2.978, 5.6, 12.223], [0.321, 1.911, 14.604], [6.815, 6.893, 11.452], [9.577, 6.895, 12.54], [4.96, 1.044, 16.12], [3.745, 8.472, 14.57]]}, "structure_after_r2SCAN": {"cell_angstrom": [10.5, 10.5, 28.0], "elements": "O Si O Si O O O Si O O Si Si O O Si Si O Si O Si O O O O O O Si O O Si Si O Si O O O O O O O O O Si O Si Si Si Si O O O O O O O O Si Si O O O O Si Si O O Si O O O O Si O O Hf O Hf O O O O O O O Hf Hf O Hf O O O O O O O O O O O Hf O Hf O O O Hf Hf O Hf O Hf O O O O Hf O O O O O Hf Hf Hf O Hf O Hf O O O O O Hf Hf O Hf Hf Hf O Hf O Hf O Al O Al Li Li O O O O O Li Li Li Li", "tags": "10011010111001110001011000111001110010000001100101111000100010110011111012112111111111122212211122222221211122212221212122211111222121122221112211111111111111", "positions_angstrom": [[7.615, 10.549, 10.321], [8.084, 5.656, 6.717], [2.458, 1.23, 7.914], [2.176, 1.789, 11.049], [4.392, 6.21, 10.055], [4.621, 7.228, 5.622], [2.561, 2.948, 9.967], [8.967, 0.831, 7.302], [1.625, 7.218, 10.845], [3.325, 8.496, 12.401], [6.447, 4.351, 16.011], [7.81, 8.662, 6.919], [7.625, 8.585, 8.552], [8.518, 6.616, 10.881], [4.493, 5.534, 11.528], [6.748, 9.352, 9.669], [8.011, 5.58, 8.346], [2.859, 3.557, 5.884], [8.404, 7.239, 6.39], [8.585, 6.343, 15.225], [5.014, 1.647, 7.36], [8.279, 7.348, 13.958], [1.604, 4.212, 14.313], [6.356, 9.006, 6.287], [0.539, 3.223, 8.082], [4.599, 8.04, 8.086], [5.918, 2.733, 11.266], [9.348, 4.216, 10.229], [1.063, 7.17, 13.345], [5.016, 5.669, 6.036], [3.93, 6.607, 8.512], [5.997, 8.665, 10.931], [1.206, 7.387, 9.323], [4.75, 3.905, 11.562], [9.648, 1.973, 6.353], [4.716, 5.544, 7.614], [1.047, 0.982, 10.291], [10.43, 6.488, 9.07], [6.643, 5.344, 5.952], [5.637, 10.237, 8.876], [2.336, 6.854, 8.27], [2.965, 3.714, 7.496], [6.07, 1.26, 8.507], [7.283, 3.525, 11.712], [2.301, 7.242, 12.301], [10.417, 3.417, 6.563], [4.815, 8.59, 6.556], [8.657, 0.181, 11.538], [9.85, 0.458, 8.596], [9.898, 9.739, 11.054], [9.137, 1.73, 11.528], [3.261, 0.735, 11.49], [5.48, 6.234, 12.639], [3.967, 4.629, 5.29], [7.546, 1.38, 7.86], [0.984, 8.976, 9.162], [0.639, 3.151, 13.474], [3.644, 0.997, 6.772], [3.87, 9.921, 6.341], [9.304, 4.615, 6.333], [5.705, 1.361, 12.054], [1.226, 3.705, 5.581], [9.046, 5.762, 9.646], [8.883, 3.345, 11.516], [8.76, 9.914, 6.514], [3.258, 1.998, 5.525], [0.209, 10.246, 9.732], [1.7, 2.67, 12.328], [5.928, 2.376, 9.679], [7.618, 5.042, 15.129], [5.261, 9.78, 13.794], [2.073, 2.758, 8.448], [8.077, 10.058, 12.885], [3.45, 9.686, 20.766], [6.793, 2.314, 18.351], [9.038, 5.658, 18.706], [1.698, 8.572, 21.051], [1.472, 8.458, 18.99], [1.749, 0.602, 18.459], [5.1, 4.699, 15.185], [7.657, 10.122, 15.65], [8.679, 2.92, 18.991], [2.278, 4.95, 16.644], [9.815, 3.796, 12.805], [1.665, 9.385, 17.34], [3.248, 5.114, 18.471], [0.934, 7.561, 16.657], [10.448, 0.659, 22.154], [8.697, 4.756, 22.58], [5.196, 4.756, 22.588], [10.173, 10.146, 17.121], [8.7, 1.95, 22.529], [1.7, 10.01, 22.578], [6.34, 8.428, 17.917], [5.344, 0.921, 18.026], [3.338, 6.852, 14.659], [10.447, 9.686, 20.765], [8.696, 10.008, 22.58], [5.197, 7.199, 22.53], [3.449, 5.906, 22.156], [10.445, 1.909, 20.57], [3.45, 0.655, 22.157], [1.695, 7.2, 22.523], [8.312, 7.252, 16.593], [1.694, 1.952, 22.527], [10.606, 6.84, 18.514], [1.496, 6.258, 15.172], [1.582, 5.756, 19.122], [6.948, 0.657, 22.156], [3.45, 4.436, 20.765], [8.696, 3.32, 21.054], [8.853, 8.243, 18.947], [6.944, 4.437, 20.767], [3.45, 1.909, 20.574], [5.198, 10.007, 22.584], [1.632, 3.08, 16.213], [6.942, 7.16, 20.574], [10.057, 5.743, 15.243], [6.945, 9.688, 20.764], [8.113, 0.642, 18.332], [10.447, 7.158, 20.57], [8.696, 8.572, 21.054], [6.946, 5.905, 22.158], [3.514, 1.652, 18.446], [4.345, 6.605, 17.823], [10.065, 1.373, 18.538], [3.537, 9.144, 16.614], [4.728, 10.016, 11.948], [1.7, 4.758, 22.58], [3.449, 7.159, 20.573], [5.201, 1.95, 22.532], [4.98, 3.323, 18.942], [8.699, 7.197, 22.524], [7.061, 9.005, 14.236], [7.366, 6.555, 18.448], [10.449, 4.434, 20.765], [5.198, 8.569, 21.055], [1.699, 3.32, 21.053], [10.449, 5.906, 22.153], [3.246, 1.989, 16.424], [8.156, 9.399, 17.419], [5.726, 7.624, 15.317], [5.197, 3.319, 21.057], [6.946, 1.911, 20.572], [4.959, 6.269, 14.404], [10.449, 2.464, 17.032], [4.887, 8.001, 16.924], [3.085, 3.927, 12.988], [9.719, 1.109, 15.6], [6.578, 5.002, 17.509], [6.596, 2.754, 16.336], [2.213, 3.23, 18.638], [3.032, 5.712, 12.239], [0.518, 2.025, 14.608], [6.917, 6.988, 11.59], [9.652, 7.18, 12.403], [5.153, 1.388, 16.044], [3.77, 8.734, 14.504]]}, "run_times": ["melt and quench of 2 cells with the learned potential PET-MAD, 64 runs (158 atoms): 1,994 to 8,509 s each on 4 vCPUs (AMD EPYC, Intel Xeon).", "r²SCAN relaxation, 126 runs (158 atoms): 89 to 1,089 s each on 16 vCPUs (AMD EPYC, Intel Xeon).", "HSE06 single point, 4 runs (158 atoms): 384 to 628 s each on 16 vCPUs (AMD EPYC, Intel Xeon)."]}